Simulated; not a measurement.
{"series": "Exchange of hydroxide, oxide or water for H₄SiO₄, to give Ge(IV) with 1 × silicate, at a net charge of q", "what_changes": "the net charge q, by protons", "about": "These values are gathered from the members' own records, and the series may have further members that aren't given here. A pair of members is compared in the methods that have both. The methods disagree on it if two put it in opposite orders, each by more than any stated margin, and it's otherwise too close to tell if one is within that margin. Signs are counted likewise. A percentage is null where the mean size is within the margin. Agreement between methods doesn't show that they're right.", "quantities": [{"quantity": "log₁₀ K of exchange, with 12 outer waters", "methods_and_checks": ["Single points in def2-TZVPD and SMD water, with any CCSD(T) in a local approximation (DLPNO) and near its basis limit, on B3LYP-D4's structures and vibrations of the lowest forms that a learned potential proposed, at 25 °C. Any CCSD(T) has ωB97M-V's outer waters. All methods share their arrangements, which scatter by about 6 kJ/mol a solute, so small differences between members may be chance. We found too few measured constants of this sort to check it. As a rough guide, this is the check of our binding constants. Against 553 binding constants that were measured, or follow from measured constants, ωB97M-V's values with 12 outer waters were 2.5 powers of ten off on average (50% of their mean size), with a mean error of +1.8."], "members": [{"member": "q = 0", "note": "[Ge(OH)₄] + H₄SiO₄ ⇌ [Ge(H₃SiO₄)(OH)₃] + H₂O.", "ωB97M-V": 1.6, "PBE0-D3(BJ)": 0.9, "r²SCAN-D4": 0.5, "CCSD(T)": 1.7}, {"member": "q = −1", "note": "[Ge(OH)₅]⁻ + H₄SiO₄ ⇌ [Ge(H₃SiO₄)(OH)₄]⁻ + H₂O.", "ωB97M-V": 1.6, "PBE0-D3(BJ)": 1.1, "r²SCAN-D4": 0.1, "CCSD(T)": 1.5}, {"member": "q = −2", "note": "[Ge(OH)₆]²⁻ + H₄SiO₄ ⇌ [Ge(H₂SiO₄)(OH)₄]²⁻ + 2 H₂O.", "ωB97M-V": 2.2, "PBE0-D3(BJ)": 3.2, "r²SCAN-D4": 0.9, "CCSD(T)": 5.0}], "agreement": {"margin": 0.5, "all methods": {"on_each_member's_sign": {"agree": 1, "disagree": 0, "too_close_to_tell": 2}, "on_each_pair's_order": {"agree": 1, "disagree": 0, "too_close_to_tell": 2}}, "PBE0-D3(BJ) against ωB97M-V": {"on_each_member's_sign": {"agree": 3, "disagree": 0}, "on_each_pair's_order": {"agree": 2, "disagree": 0, "too_close_to_tell": 1}, "mean_difference": -0.0667, "mean_absolute_difference_as_percent_of_the_mean_size": 40.7, "mean_absolute_difference_in_changes_between_members_as_percent_of_their_mean_size": null}, "r²SCAN-D4 against ωB97M-V": {"on_each_member's_sign": {"agree": 1, "disagree": 0, "too_close_to_tell": 2}, "on_each_pair's_order": {"agree": 1, "disagree": 0, "too_close_to_tell": 2}, "mean_difference": -1.3, "mean_absolute_difference_as_percent_of_the_mean_size": 72.2, "mean_absolute_difference_in_changes_between_members_as_percent_of_their_mean_size": null}, "CCSD(T) against ωB97M-V": {"on_each_member's_sign": {"agree": 3, "disagree": 0}, "on_each_pair's_order": {"agree": 2, "disagree": 0, "too_close_to_tell": 1}, "mean_difference": 0.933, "mean_absolute_difference_as_percent_of_the_mean_size": 55.6, "mean_absolute_difference_in_changes_between_members_as_percent_of_their_mean_size": null}}}, {"quantity": "log₁₀ K of exchange, with no outer waters", "methods_and_checks": ["Single points in def2-TZVPD and SMD water, with any CCSD(T) in a local approximation (DLPNO) and near its basis limit, on B3LYP-D4's structures and vibrations of the lowest forms that a learned potential proposed, at 25 °C. Each species' form was chosen by ωB97M-V, allowing for outer waters, and so needn't be its lowest without them, or in another method. We found too few measured constants of this sort to check it. As a rough guide, this is the check of our binding constants. Against 553 binding constants that were measured, or follow from measured constants, ωB97M-V's values with no outer waters were 9.3 powers of ten off on average (185% of their mean size), with a mean error of +9.3."], "members": [{"member": "q = 0", "note": "[Ge(OH)₄] + H₄SiO₄ ⇌ [Ge(H₃SiO₄)(OH)₃] + H₂O.", "ωB97M-V": -0.6, "PBE0-D3(BJ)": -0.7, "r²SCAN-D4": -0.8, "LC-ωPBE-D3(BJ)": -0.3, "CCSD(T)": -0.6}, {"member": "q = −1", "note": "[Ge(OH)₅]⁻ + H₄SiO₄ ⇌ [Ge(H₃SiO₄)(OH)₄]⁻ + H₂O.", "ωB97M-V": 3.0, "PBE0-D3(BJ)": 2.9, "r²SCAN-D4": 3.0, "LC-ωPBE-D3(BJ)": 2.9, "CCSD(T)": 2.8}, {"member": "q = −2", "note": "[Ge(OH)₆]²⁻ + H₄SiO₄ ⇌ [Ge(H₂SiO₄)(OH)₄]²⁻ + 2 H₂O.", "ωB97M-V": 6.4, "PBE0-D3(BJ)": 7.5, "r²SCAN-D4": 6.3, "LC-ωPBE-D3(BJ)": 7.6, "CCSD(T)": 9.2}], "agreement": {"margin": 0.5, "all methods": {"on_each_member's_sign": {"agree": 2, "disagree": 0, "too_close_to_tell": 1}, "on_each_pair's_order": {"agree": 3, "disagree": 0}}, "PBE0-D3(BJ) against ωB97M-V": {"on_each_member's_sign": {"agree": 3, "disagree": 0}, "on_each_pair's_order": {"agree": 3, "disagree": 0}, "mean_difference": 0.3, "mean_absolute_difference_as_percent_of_the_mean_size": 13.0, "mean_absolute_difference_in_changes_between_members_as_percent_of_their_mean_size": 17.1}, "r²SCAN-D4 against ωB97M-V": {"on_each_member's_sign": {"agree": 3, "disagree": 0}, "on_each_pair's_order": {"agree": 3, "disagree": 0}, "mean_difference": -0.1, "mean_absolute_difference_as_percent_of_the_mean_size": 3.0, "mean_absolute_difference_in_changes_between_members_as_percent_of_their_mean_size": 2.9}, "LC-ωPBE-D3(BJ) against ωB97M-V": {"on_each_member's_sign": {"agree": 2, "disagree": 0, "too_close_to_tell": 1}, "on_each_pair's_order": {"agree": 3, "disagree": 0}, "mean_difference": 0.467, "mean_absolute_difference_as_percent_of_the_mean_size": 16.0, "mean_absolute_difference_in_changes_between_members_as_percent_of_their_mean_size": 18.6}, "CCSD(T) against ωB97M-V": {"on_each_member's_sign": {"agree": 3, "disagree": 0}, "on_each_pair's_order": {"agree": 3, "disagree": 0}, "mean_difference": 0.867, "mean_absolute_difference_as_percent_of_the_mean_size": 30.0, "mean_absolute_difference_in_changes_between_members_as_percent_of_their_mean_size": 42.9}}}, {"quantity": "the product's shortest bond from the centre to that ligand, in Å", "methods_and_checks": ["B3LYP-D4 in C-PCM water, with no outer waters. Each species' form was chosen by ωB97M-V, allowing for outer waters, and so needn't be its lowest without them, or in another method."], "members": [{"member": "q = 0", "note": "In [Ge(H₃SiO₄)(OH)₃].", "B3LYP-D4": 1.76}, {"member": "q = −1", "note": "In [Ge(H₃SiO₄)(OH)₄]⁻.", "B3LYP-D4": 1.898}, {"member": "q = −2", "note": "In [Ge(H₂SiO₄)(OH)₄]²⁻.", "B3LYP-D4": 1.902}]}]}